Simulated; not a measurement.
{"formula": "KCa(CO3)2", "space_group": "C2/c", "property": "magnetic ground state among collinear orders", "method": {"name": "r²SCAN", "program": "dft", "known_error": "On oxides and halides that come out as metals without a U in our tests, it told rightly whether a magnet has a net moment or is an antiferromagnet in 25 of 44, and gave moments to 32 of 38 that have no magnetic order. Its competing phases and elements may have used any of our builds. Put on one zero, their energies agreed within 0.13 meV per atom in nine of ten, but about one magnetic run in fifty ended in another state."}, "notes": ["The moments are spins alone, and a site's is that within a sphere whose radius is about 0.4 of its atom's shortest bond.", "A label such as O1 counts that element's sites, in the structure's order.", "r²SCAN can give a metal moments that are too large, or that the real one lacks, and can choose the wrong order."], "caution": "Some of these results are doubtful; see the notes after them.", "structure": {"cell": {"a": 8.456, "b": 9.924, "c": 6.955, "beta": 110.5}, "sites": [["K", "4e", 0, 0.1326, 0.25], ["Ca", "4e", 0, 0.5991, 0.25], ["C", "8f", 0.2347, 0.377, 0.2571], ["O", "8f", 0.0925, 0.3807, 0.1074], ["O", "8f", 0.178, 0.2303, 0.7057], ["O", "8f", 0.2189, 0.0192, 0.6297]], "relaxed_in": "r²SCAN", "starting_structure": "a calculated one from the Alexandria database"}, "values": {"magnetic_order": "ferromagnetic", "kind_of_order_is_decided_in_this_method": false, "net_moment_μB_per_formula_unit": 1.0, "magnetisation_T": 0.085, "site_moments_μB": {"O1": 0.11, "O2": 0.12, "O3": 0.1}, "spin_polarisation_at_fermi_level_percent": -100, "whole_band_gap_of_the_insulating_spin_eV": 6.31, "list_of_orders": [{"order": "parallel spins", "energy_meV_per_magnetic_atom": 0}, {"order": "no moments", "energy_meV_per_magnetic_atom": 18.8}]}, "ground_state": {"method": "r²SCAN", "program": "dft", "energy_above_hull_meV_per_atom": 61}, "notes_on_the_results": {"notes": ["By their coarse meshes of k-points, the list's energies can be several meV off.", "The polarisation is averaged over about 0.1 eV, and is negative since it favours the minority spin.", "The magnetic order is undecided, since a rougher run with opposed spins, which are slight within the atomic spheres, ended near or below parallel spins and wasn't followed up. The values are for the lowest of the other states.", "No state is clearly lower than this one, of those found from ten collinear starts. The list's distances and energies, per O, are from rougher runs with fewer k-points, on the structure relaxed from parallel spins. With the two compared states relaxed and with the full k-points, the best other state lies 18.6 meV per O higher. One rougher run, whose opposed spins are slight within the atomic spheres, ended 3.5 meV per O above parallel spins, and isn't counted among the other states. So parallel spins may lead by less or not at all.", "It is a half-metal, with its gap in the majority spin. The crystal's carriers and moments are those of holes in its anions' p bands. A functional without exact exchange spreads such holes too far, and so can a hybrid on the same symmetric structure. A real crystal would probably trap them, on single anions or in bonds between two, and not be a magnetic metal."]}}